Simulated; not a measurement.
{"formula": "BaAl2Ti2O8", "space_group": "P-3", "property": "band gap", "method": {"name": "HSE06, without phonons or spin–orbit coupling, but for the values that name the coupling", "program": "dft"}, "values": {"band_gap_eV": 6.57, "gap_type": "indirect, but nearly direct", "valence_top_at": "L", "conduction_bottom_at": "Γ", "least_direct_gap_eV": 6.59, "least_direct_gap_at": "L", "band_gap_with_spin_orbit_eV": 6.57}, "structure": {"cell": {"a": 5.543, "c": 7.996}, "sites": [["Ba", "1a", 0, 0, 0], ["Al", "2d", "1/3", "2/3", 0.2791], ["Ti", "2d", "1/3", "2/3", 0.716], ["O", "2d", "1/3", "2/3", 0.4961], ["O", "6g", 0.0062, 0.4122, 0.2012]], "relaxed_in": "r²SCAN", "starting_structure": "a calculated one, made by putting other elements into a structure from the Materials Project or the Crystallography Open Database and relaxing it with the learned potential PET-OMat"}, "ground_state": {"method": "r²SCAN", "program": "dft", "energy_above_hull_meV_per_atom": 60, "band_gap_eV": 5.29, "magnetic_order": "none"}, "notes_on_the_results": {"notes": ["Spin–orbit coupling doesn't change the gap in r²SCAN on this structure, and so is taken not to change HSE06's."], "on_the_method": {"known_error": "In our tests on 35 oxides of early transition metals to which it gave over 4 eV, HSE06's gap was always wider than the measured one, mostly an edge of absorption, by 1.0 eV on average."}}, "run_times": {"this_property": ["HSE06 single point (13 atoms, 24 k-points): 8 s on 16 vCPUs (AMD EPYC).", "r²SCAN+SOC single point with band energies (13 atoms, 48 k-points, with a search for the band edges over many further k-points): 8 s on 16 vCPUs (AMD EPYC).", "Together these used 4.3 vCPU-minutes.", "Of these, the runs added for a study of the band edges with spin–orbit coupling (methods run: r²SCAN+SOC) used 2.1 vCPU-minutes.", "A calculation may also rest on runs that weren't added for it."]}}